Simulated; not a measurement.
{"material": "amorphous Si₃₆Se₅₅Te₉", "family": "infrared chalcogenide glasses", "design": {"base": "Se", "second": "Te", "second_percent": 9, "third": "Si", "third_percent": 36, "fourth": null, "fourth_percent": 0}, "nominal_atomic_percent": {"Se": 55.0, "Si": 36.0, "Te": 9.0}, "method": "One cell of this glass, which learned potentials quenched from the melt and DFT then relaxed. One cell's values scatter about the glass's. The melts were cooled under a load, which was chosen to bring six trial glasses near their measured densities. So fast a quench leaves more disorder than a real glass has, and the composition may really crystallise or unmix. VASP then calculated the cells in r²SCAN+rVV10 at one k-point, without spin. A cell counts as relaxed if no force is over 0.15 eV/Å. A learned potential proposes how the ions follow a strain or a field, and directions in which it slides are pinned. That can leave one cell's modulus a fifth too high. The moduli are Voigt's averages, an upper bound. Neighbours are counted within 0.4 Å of the sum of their covalent radii but not across four-membered rings, and their means are over the atoms. The mean bond length averages each kind of bond's median. The formation energy is from the elements' crystals and molecules, whose runs had their own cutoff and k-meshes, with no correction. The electrons' responses are plain r²SCAN's. The spectrum is of independent electrons on a finer mesh, with the empty bands raised by HSE06's shift. Tauc's line is fitted where α is 100,000 to 400,000 per cm. The index is at 1550 nm, from that spectrum alone. The index leaves out the defects' absorption, below the Tauc gap or under 0.25 eV in r²SCAN. A nearly gapless cell's index can be a fifth from the others'.", "check_against_measurements": {"summary": "Against measurements on chalcogenide films and glasses, this method's mean error, and its root-mean-square error in a change, were: density 3% low and 4% (32 cases, and 1 with no value); Young's modulus 14% low and 20% (32 cases); index 7% high and 11% (18 cases); dielectric constant κ 4% high and 24% (8 cases, and 2 with no value); Tauc gap 22% low and 29% (27 cases). Over amorphous materials of all sorts, they were 1% high and 2% for 50 bond lengths, and 1% high and 13% for 53 coordination numbers. Between like materials the Tauc gap did no better than predicting no change. There were too few cases to judge dielectric constant κ. No formation energy or thermal conductivity was compared.", "properties": {"density": {"bar": "met", "least_change_taken_as_resolved": "10%"}, "Young's modulus": {"bar": "missed, with an error in a change of 20%, against a bar of 13% and 44% for predicting no change", "least_change_taken_as_resolved": "22%"}, "refractive index": {"bar": "missed, with an error in a change of 11%, against a bar of 3.5% and 22% for predicting no change", "least_change_taken_as_resolved": "13%"}, "mean bond length": {"bar": "missed, with an error in a change of 2.7% among films, against a bar of 2% and 22% for predicting no change", "least_change_taken_as_resolved": "4%"}, "mean coordination number": {"bar": "missed, with an error in a change of 13% (15% among films), against a bar of 10% and 69% for predicting no change", "least_change_taken_as_resolved": "17%"}}, "failed": {"Tauc gap, between like materials": "an error in a change of 29%, against a bar of 9% and 24% for predicting no change"}}, "atoms_in_the_cell": {"Se": 55, "Si": 36, "Te": 9}, "density_g_per_cm3": 3.411, "youngs_modulus_gpa": 15.782, "mean_coordination": 2.74, "mean_bond_length_angstrom": 2.325, "formation_energy_ev_per_atom": -0.323, "static_dielectric_constant": 6.352, "refractive_index": 2.23, "tauc_gap_ev": 2.308, "bulk_modulus_gpa": 10.488, "shear_modulus_gpa": 6.317, "electronic_dielectric_constant": 4.957, "hse06_gap_between_levels_at_gamma_ev": 2.335, "failures": [], "structure_from_the_learned_potential": {"cubic_cell_side_angstrom": 14.685, "positions_angstrom": {"Se": [[8.501, 14.414, 1.038], [14.26, 12.783, 11.88], [5.956, 2.661, 12.857], [11.251, 8.25, 1.667], [8.489, 13.566, 8.623], [6.884, 11.696, 6.001], [3.466, 2.311, 1.033], [2.206, 5.163, 13.373], [12.035, 4.842, 0.102], [12.454, 12.907, 8.585], [9.111, 2.733, 0.313], [9.144, 7.935, 4.622], [5.078, 14.004, 14.306], [2.11, 11.27, 4.025], [7.538, 9.27, 8.884], [2.186, 3.919, 3.914], [4.962, 14.638, 7.213], [5.053, 9.068, 3.572], [8.131, 0.123, 4.993], [13.988, 13.004, 1.671], [0.639, 2.998, 8.349], [10.831, 7.296, 9.72], [5.834, 12.548, 2.773], [6.603, 11.236, 12.134], [5.385, 14.169, 10.678], [7.066, 9.282, 0.792], [4.171, 3.719, 7.11], [10.085, 10.571, 10.863], [0.793, 8.038, 11.966], [12.673, 1.412, 10.229], [13.802, 13.01, 5.384], [8.457, 0.304, 12.091], [0.865, 1.709, 12.155], [13.448, 9.719, 4.018], [11.295, 0.93, 2.836], [8.254, 5.981, 0.51], [0.323, 10.32, 9.499], [2.032, 7.438, 3.987], [12.083, 8.204, 12.925], [1.165, 13.926, 8.592], [2.688, 5.911, 9.68], [8.391, 5.602, 7.522], [2.085, 0.087, 3.605], [4.344, 5.821, 1.322], [13.481, 2.66, 5.283], [3.652, 2.096, 10.129], [12.102, 4.728, 7.462], [9.583, 11.639, 3.393], [7.634, 7.652, 11.989], [14.65, 7.218, 1.022], [14.468, 2.385, 1.505], [10.841, 10.115, 7.191], [13.817, 4.944, 11.072], [13.059, 6.069, 3.907], [7.249, 2.39, 8.974]], "Si": [[2.715, 3.763, 8.888], [13.018, 7.88, 5.317], [12.039, 4.453, 5.183], [14.427, 12.522, 9.58], [13.727, 0.311, 11.985], [14.574, 14.208, 3.562], [7.486, 11.11, 14.235], [7.085, 13.838, 6.789], [10.519, 6.354, 7.69], [6.766, 12.977, 0.765], [8.241, 2.594, 12.918], [0.865, 9.794, 7.323], [3.116, 9.319, 4.754], [8.343, 7.965, 14.114], [1.504, 7.263, 13.99], [4.033, 3.904, 2.57], [13.412, 1.528, 3.34], [12.561, 7.072, 0.183], [12.037, 14.12, 1.248], [14.451, 2.83, 10.471], [8.519, 5.819, 5.251], [9.852, 9.242, 9.017], [7.95, 9.713, 11.072], [0.233, 10.937, 5.285], [9.854, 4.729, 14.139], [5.05, 2.011, 8.333], [6.105, 0.405, 12.61], [10.088, 12.815, 1.499], [10.848, 8.069, 6.136], [13.816, 14.583, 7.543], [3.604, 7.723, 2.347], [7.37, 0.332, 9.914], [7.675, 12.737, 4.138], [1.205, 5.856, 11.437], [1.792, 2.13, 2.553], [10.458, 8.903, 14.345]], "Te": [[10.064, 11.466, 14.001], [3.114, 8.98, 0.216], [14.626, 7.452, 7.192], [6.129, 3.153, 3.715], [9.478, 4.316, 11.653], [9.798, 3.918, 4.155], [3.389, 9.561, 7.225], [6.195, 5.829, 4.424], [11.899, 0.685, 13.708]]}}, "structure_relaxed_by_dft": {"cubic_cell_side_angstrom": 14.683, "positions_angstrom": {"Se": [[8.482, 14.513, 1.032], [14.214, 12.699, 11.898], [6.123, 2.233, 13.261], [11.182, 8.54, 1.601], [8.468, 13.558, 8.51], [6.638, 11.825, 5.796], [3.526, 2.231, 1.107], [1.979, 5.109, 13.591], [12.026, 5.083, 0.039], [12.426, 12.883, 8.632], [9.349, 2.775, 0.233], [9.219, 7.861, 4.587], [4.207, 13.616, 14.133], [2.155, 11.28, 4.094], [7.581, 9.171, 8.787], [2.246, 3.913, 3.945], [4.965, 0.037, 7.262], [5.107, 9.133, 3.544], [8.083, 0.171, 4.916], [13.945, 12.893, 1.773], [0.759, 2.919, 8.392], [10.939, 7.331, 9.708], [5.724, 12.887, 2.457], [6.437, 11.109, 11.919], [5.614, 14.162, 10.807], [6.991, 9.452, 0.68], [4.252, 3.772, 7.283], [10.023, 10.607, 10.783], [0.718, 7.973, 12.011], [12.691, 1.357, 10.274], [13.826, 12.995, 5.466], [9.106, 0.44, 11.731], [0.941, 1.596, 12.137], [13.463, 9.708, 4.046], [11.288, 0.872, 2.861], [8.305, 6.117, 0.552], [0.275, 10.241, 9.484], [2.104, 7.451, 3.956], [12.027, 8.416, 12.875], [1.164, 13.876, 8.654], [2.709, 5.824, 9.895], [8.495, 5.569, 7.531], [2.066, 0.082, 3.684], [4.432, 5.806, 1.35], [13.463, 2.588, 5.328], [3.809, 2.065, 10.286], [12.197, 4.738, 7.449], [9.373, 11.645, 3.296], [7.698, 7.613, 11.953], [14.564, 7.613, 1.039], [14.487, 2.381, 1.571], [10.893, 10.101, 7.13], [13.798, 4.823, 11.091], [13.099, 6.029, 3.864], [7.357, 2.396, 8.989]], "Si": [[2.809, 3.694, 9.051], [13.062, 7.828, 5.288], [12.086, 4.426, 5.175], [14.405, 12.46, 9.6], [13.757, 0.247, 12.025], [14.56, 14.163, 3.604], [7.282, 11.286, 14.034], [7.046, 13.884, 6.732], [10.608, 6.361, 7.698], [6.47, 13.311, 0.244], [8.369, 2.349, 12.867], [0.883, 9.763, 7.331], [3.183, 9.323, 4.754], [8.296, 8.074, 14.085], [1.425, 7.28, 14.067], [4.081, 3.887, 2.582], [13.398, 1.476, 3.362], [12.494, 7.311, 0.155], [11.997, 14.015, 1.297], [14.506, 2.734, 10.479], [8.576, 5.765, 5.259], [9.887, 9.238, 8.967], [7.913, 9.665, 10.987], [0.256, 10.928, 5.309], [9.823, 4.837, 14.073], [5.17, 2.018, 8.448], [5.957, 14.612, 13.05], [9.926, 12.866, 1.458], [10.901, 8.053, 6.111], [13.81, 14.568, 7.641], [3.688, 7.732, 2.328], [7.566, 0.347, 10.023], [7.475, 12.87, 3.92], [1.138, 5.776, 11.56], [1.821, 2.112, 2.605], [10.37, 9.126, 14.253]], "Te": [[9.879, 11.639, 13.862], [3.186, 8.923, 0.159], [0.037, 7.404, 7.122], [6.138, 3.123, 3.792], [9.221, 4.388, 11.654], [9.834, 3.853, 4.181], [3.408, 9.521, 7.248], [6.212, 5.778, 4.542], [12.027, 0.686, 13.814]]}}, "run_times": ["melt and quench on a learned NEP in LAMMPS, and an anneal on PET-MAD-S 1.6, 6 runs (100 atoms): 1,172 to 1,219 s each on 4 vCPUs (AMD EPYC).", "r²SCAN+rVV10 relaxation in VASP, 6 runs (100 atoms): 568 to 1,826 s each on 16 vCPUs (AMD EPYC, Intel Xeon).", "r²SCAN response to a field in VASP, 4 runs (100 atoms): 1,859 to 4,955 s each on 16 vCPUs (AMD EPYC, Intel Xeon).", "r²SCAN+rVV10 force constants in VASP, 4 runs (100 atoms): 650 to 988 s each on 16 vCPUs (AMD EPYC, Intel Xeon).", "r²SCAN+rVV10 elastic constants in VASP, 6 runs (100 atoms): 707 to 1,497 s each on 16 vCPUs (AMD EPYC, Intel Xeon).", "HSE06 levels in VASP, 4 runs (100 atoms): 179 to 211 s each on 16 vCPUs (AMD EPYC, Intel Xeon).", "r²SCAN optical spectrum in VASP, 4 runs (100 atoms): 378 to 912 s each on 16 vCPUs (AMD EPYC, Intel Xeon)."]}